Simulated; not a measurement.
{"step": "HCOOH* → CHOH* + O*", "face": "Mo(111)", "about": "Part of a network of reactions for the thermal atomic layer deposition of Mo on itself. The slab was cut from the crystal at rev-vdW-DF2's lattice (a = 3.149 Å), and is 9.7 Å thick, with its lowest 50% of atoms held. In rev-vdW-DF2 its surface energy is 8% above that of the lowest face that was tried, (110). In rev-vdW-DF2's tests of this slab with Cl, CO and an adatom, a finer k-mesh than the energies' moved an energy of adsorption by up to 0.03 eV (1.5%), a wider cell (where the site was the same) by 0.010 eV (0.6%), and more held layers by 0.06 eV (3.7%), where the percentages are of those energies' mean size.", "method": "Plane-wave PAW DFT in our DFT code. rev-vdW-DF2 made the structures and vibrations, from starts that learned potentials proposed, and r²SCAN+rVV10, optB88-vdW and RPBE are single points on those structures. optB88-vdW is close kin to rev-vdW-DF2, so their agreement shows little, and RPBE has no dispersion, so it binds large fragments too weakly. A star marks what is adsorbed. Each fragment is alone in its cell on a clean face, where a film that grows is crowded and rough. Energies are electronic, with no zero-point energy unless they say so. The slab is Mo84, with its lowest 42 atoms held, in a cell of 1.20 nm² by 25 Å, with a dipole correction. Its k-mesh is 2×2 shifted for structures and 3×3 shifted for energies, which are extrapolated from a Gaussian smearing of 0.2 eV. Each energy had a search for lower electronic states. rev-vdW-DF2's also tested for a magnet, and the other methods have spin only where it found one. Wavenumbers are with the slab held still, so by the reduced mass the stretch of a bond to one of its atoms is too low, by up to about half where that atom is much the lighter. Reactants and products are each at their lowest found, and apart, from runs that aren't among those timed here. Free molecules and solids were relaxed in rev-vdW-DF2 too, in cells and meshes of their own, and each method has one cutoff for them and the slab. Atoms count as bonded within 1.22 times the sum of their covalent radii plus 0.1 Å, and hollows of different stacking aren't told apart.", "search": "The learned potential PET-MAD began 18 scans and 40 guesses with the bonds half made, and refined the lowest, which it also tried at 24 other places. Another learned potential climbed from 32 copies of the lowest tops. DFT tried 4 of the lowest paths, and a lower one may exist. Moves between sites and conformers are taken to be faster than the step. One calculator jumped between all these structures, which is the likely cause of any warning on its trajectory's energy.", "known_errors": ["Against 15 barriers of small molecules on Ru, Rh, Ir and NiAl, derived from measurements (three are those of functionals that match molecular beams, one of them RPBE), the mean absolute error was 0.41 eV (46% of the mean size) in rev-vdW-DF2, 0.50 (55%) in r²SCAN+rVV10, 0.35 (39%) in optB88-vdW and 0.16 (18%) in RPBE. On average rev-vdW-DF2 put the 7 from the gas 0.56 eV (77%) too low, the 5 splittings on the surface 0.29 eV (31%) too low and the 3 recombinations 0.28 eV (22%) too high. In rev-vdW-DF2, 29 differences between them of over 0.2 eV (0.87 on average) were 58% off, and 86% had the right sign. So rev-vdW-DF2 missed our pass mark (0.2 eV and 25%, with differences under 50% off and 85% right in sign). RPBE met it. Trends between faces are barely tested. No measured case had a halogen, a precursor or a large ligand, or was on Mo or a silicide.", "A random 162 steps were searched again on PET-MAD alone, about three times as hard and from another seed. In rev-vdW-DF2 its top was over 0.1 eV lower (about 14% of a typical barrier) in 24, and that much higher in 11. Only 10 of the lower ones were converged saddles that lead to the products, and those were at most 0.5 eV lower.", "As a test of the program alone, VASP made r²SCAN+rVV10 single points on the same structures for 1099 steps of smaller fragments without spin. Its barriers differed from our DFT code's by a mean 0.004 eV (0.6% of their mean size), and by at most 0.03."], "outcome": "The top is a saddle that was converged on DFT's forces, with a negative curvature along its mode. DFT relaxations from its two sides gave the structures before and after it. Those could stop at 0.05 eV/Å, so either may be a shelf and no true minimum.", "top_above_the_reactants_eV": {"rev-vdW-DF2": 0.69, "r²SCAN+rVV10": 0.77, "optB88-vdW": 0.69, "RPBE": 0.68, "range": "0.09 eV, 13% of their mean size (0.08 eV without RPBE)"}, "top_above_the_free_molecule_eV": {"rev-vdW-DF2": -1.03, "r²SCAN+rVV10": -1.2, "optB88-vdW": -1.08, "RPBE": -0.22, "range": "0.98 eV, 111% of their mean size (0.17 eV without RPBE)", "signs": "agree"}, "reaction_energy_eV": {"rev-vdW-DF2": -0.54, "r²SCAN+rVV10": -0.53, "optB88-vdW": -0.49, "RPBE": -0.29, "range": "0.25 eV, 54% of their mean size (0.05 eV without RPBE)", "signs": "agree"}, "rates": {"about": "By transition-state theory, at kT/h over the highest in free energy of the top and the two sides, with no tunnelling, diffusion or count of equivalent paths. Where two fragments meet, a constant is per site, and is to be multiplied by both coverages. The adsorbate's atoms vibrate harmonically on a rigid slab, with imaginary modes and those under 50 cm⁻¹ raised to that, which understates the entropy of what is loosely bound.", "°C": [200, 300, 400], "forward": {"rev-vdW-DF2_zero_point_change_to_the_top_eV": -0.02, "rev-vdW-DF2_prefactor_over_the_top_at_300_°C_per_s": "7.8e+12", "log10_rate_constant_per_s": {"rev-vdW-DF2": [5.8, 7.1, 8.0], "r²SCAN+rVV10": [4.9, 6.3, 7.3], "optB88-vdW": [5.8, 7.0, 7.9], "RPBE": [5.9, 7.2, 8.0], "range": [1.0, 0.9, 0.7], "range_without_RPBE": [0.9, 0.8, 0.7]}}, "backward": {"rev-vdW-DF2_zero_point_change_to_the_top_eV": 0.04, "rev-vdW-DF2_prefactor_over_the_top_at_300_°C_per_s": "1.6e+13", "log10_rate_constant_per_s": {"rev-vdW-DF2": [-0.2, 2.1, 3.8], "r²SCAN+rVV10": [-1.0, 1.5, 3.2], "optB88-vdW": [0.2, 2.5, 4.1], "RPBE": [2.5, 4.4, 5.7], "range": [3.5, 2.9, 2.5], "range_without_RPBE": [1.2, 1.0, 0.9]}}, "from_the_gas": {"about": "Of an ideal gas that is trapped at every collision, and then either leaves or takes this step, on 15 sites a nm².", "collisions_per_site_and_s_at_10_Pa": [12000.0, 11000.0, 10000.0], "log10_chance_per_collision": {"rev-vdW-DF2": [0.0, 0.0, 0.0], "r²SCAN+rVV10": [0.0, 0.0, 0.0], "optB88-vdW": [0.0, 0.0, 0.0], "RPBE": [-1.8, -2.2, -2.4], "range": [1.8, 2.2, 2.4], "range_without_RPBE": [0.0, 0.0, 0.0]}}}, "in_rev-vdW-DF2": {"apart": {"HCOOH*": "O to 1 Mo (×2); C to 2 Mo", "CHOH*": "C to 3 Mo; O to 1 Mo", "O*": "O to 4 Mo"}, "along_the_path": {"before": {"eV_against_the_top_on_the_structures_mesh": -0.33, "parting_O1–C2_Å": 1.42, "bonded": "O to 2 Mo; C to 2 Mo"}, "top": {"eV_against_the_top_on_the_structures_mesh": 0.0, "parting_O1–C2_Å": 1.92, "bonded": "O to 2 Mo; C to 2 Mo"}, "after": {"eV_against_the_top_on_the_structures_mesh": -0.43, "parting_O1–C2_Å": 2.58, "bonded": "O to 2 Mo; C to 3 Mo; O to 1 Mo"}}, "at_the_top": {"bonds_to_the_slab_Å": {"O1–Mo(s)": [2.01, 2.05], "C2–Mo(s)": [2.2, 2.54]}, "own_bonds_Å": {"C2–H3": 1.1, "C2–O4": 1.35, "O4–H5": 0.99}, "bader_charge_e": -1.11, "bader_charges_e": {"O1": -0.97, "C2": 0.36, "H3": 0.07, "O4": -1.09, "H5": 0.53}, "work_function_eV": {"clean": 4.27, "with_it": 4.41}, "d_band_centre_of_the_bonded_atoms_when_clean_eV": -0.13, "largest_move_of_a_slab_atom_Å": 0.1, "wavenumbers_cm-1": "343i 70 165 168 222 377 399 525 629 978 1115 1164 1355 2989 3288", "structure_Å": "O1 0.00 0.00 1.18; C2 0.72 1.70 1.69; H3 1.38 1.17 2.39; O4 -0.29 2.29 2.37; H5 -0.74 2.91 1.75; Mo(s) 0.03 0.89 -0.62; Mo(s) 0.81 -1.53 0.09; Mo(s) 1.69 2.82 0.06"}}, "notes": ["No barrier was sought between the gas and its adsorbed state."], "run_times": ["a search for a fragment's poses with the learned potential PET-MAD (89 atoms): 420 s on 16 vCPUs (AMD EPYC).", "a search for a step's saddles with the learned potential PET-MAD (89 atoms): 980 s on 16 vCPUs (AMD EPYC).", "rev-vdW-DF2 search for a saddle and its ends in our DFT code, with the learned potential PET-MAD choosing the steps, 2 runs (89 atoms): 1,103 to 1,661 s each on 16 vCPUs (AMD EPYC, Intel Xeon).", "rev-vdW-DF2 relaxation of a slab in our DFT code (84 atoms): 71 s on 16 vCPUs (Intel Xeon).", "rev-vdW-DF2 single point on a slab in our DFT code, with a search for lower electronic states, 3 runs (84 to 89 atoms): 55 to 929 s each on 16 vCPUs (AMD EPYC, Intel Xeon).", "r²SCAN+rVV10 single point on a slab in our DFT code, with a search for lower electronic states, 2 runs (84 to 89 atoms): 183 to 448 s each on 16 vCPUs (AMD EPYC, Intel Xeon).", "optB88-vdW single point on a slab in our DFT code, with a search for lower electronic states, 2 runs (84 to 89 atoms): 77 to 81 s each on 16 vCPUs (AMD EPYC, Intel Xeon).", "RPBE single point on a slab in our DFT code, with a search for lower electronic states, 2 runs (84 to 89 atoms): 99 to 168 s each on 16 vCPUs (AMD EPYC, Intel Xeon).", "searches for saddles and their ends with a learned potential, and not DFT (89 atoms): 19 s on one shared H100.", "rev-vdW-DF2 force constants of an adsorbate by finite differences in our DFT code (89 atoms): 2,127 s on 16 vCPUs (Intel Xeon)."]}